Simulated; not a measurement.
{"formula": "Cs3TlU2Se6", "space_group": "C2/m", "property": "a calculation that gave no result", "of": {"calculation": "an absorption spectrum", "settings": {"gap": "HSE06", "wavelength": 589, "thickness": 500}}, "method": {"name": "an absorption spectrum, for the crystal as relaxed in r²SCAN+rVV10", "program": "dft"}, "notes": ["The remaining notes are on the crystal's structure and ground state.", "A partly filled 5f shell has several states in r²SCAN, and a calculation can end in one that is up to 0.1 eV per atom above the lowest, with another gap and another ranking of the magnetic orders.", "The ground state's moments on uranium are the spins alone, without the orbital moments that spin–orbit coupling brings. The real moments on uranium, and their order, may be quite different, or they may vanish.", "With spin–orbit coupling a gap in r²SCAN+rVV10 is usually too narrow, so it needn't be nearer the real one than the gap without.", "r²SCAN+rVV10 can choose the wrong magnetic order, or give one to a crystal that really has none."], "caution": "The crystal's structure or ground state is in some doubt; see the notes after the results.", "structure": {"cell": {"a": 20.536, "b": 4.353, "c": 9.756, "beta": 107.51}, "sites": [["Cs", "2a", 0, 0, 0], ["Cs", "4i", 0.3503, 0, 0.6637], ["Tl", "2c", 0, 0, 0.5], ["U", "4i", 0.3287, 0, 0.1658], ["Se", "4i", 0.1731, 0, 0.6442], ["Se", "4i", 0.1814, 0, 0.0476], ["Se", "4i", 0.4656, 0, 0.2455]], "relaxed_in": "r²SCAN+rVV10", "starting_structure": "a calculated one from the Alexandria database"}, "ground_state": {"method": "r²SCAN+rVV10", "program": "dft", "energy_above_hull_meV_per_atom": 0, "magnetic_order": "antiferromagnetic"}, "notes_on_the_results": {"notes": ["The electrons settled in another state when the spectrum was calculated.", "The remaining notes are on the crystal's structure and ground state.", "The ground state's band edges weren't searched for again with spin–orbit coupling, so its gap with that may be too wide.", "In r²SCAN+rVV10, a gap as narrow as this crystal's is often half the real one, or less."]}, "run_times": {"this_calculation": ["r²SCAN+rVV10 single point with independent-particle optics, with its SCF unconverged (24 atoms, 56 k-points, 190 empty bands, spin-polarised): 9.6 min on 16 vCPUs (Intel Xeon).", "r²SCAN+rVV10 single point with independent-particle optics (24 atoms, 56 k-points, 1 k-point for the optics, 80 empty bands, spin-polarised): 28 min on 16 vCPUs (Intel Xeon).", "Together these used 10 vCPU-hours."]}}